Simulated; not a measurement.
{"formula": "Rb2TiCl6", "space_group": "Fm-3m", "property": "effective masses", "method": {"name": "r²SCAN+rVV10 without spin–orbit coupling or phonons, as the bare bands' conductivity masses, averaged over each edge's carriers at 300 K", "program": "The DFT code and BoltzTraP2 26.3.1"}, "notes": ["The distance to the next band is the least at one k-point, among the states within 0.1 eV of the edge.", "Spin–orbit coupling splits a degenerate valence top, and in our tests on nine cubic crystals made the holes' density-of-states mass 1.8 times lighter.", "The remaining notes are on the crystal's structure and ground state.", "The gap of a halide in r²SCAN+rVV10 is typically 25 to 35% too narrow, by our tests."], "caution": "Some of these results are doubtful; see the notes after them.", "values": {"electron_mass_mₑ": 3.5, "electron_density_of_states_mass_mₑ": 9.1, "effective_density_of_conduction_states_at_300_K_per_cm3": 6.9e+20, "conduction_bottom_at": "X", "distance_to_the_next_conduction_band_eV": 0.0, "hole_mass_mₑ": 2.0, "hole_density_of_states_mass_mₑ": 7.5, "effective_density_of_valence_states_at_300_K_per_cm3": 5.1e+20, "valence_top_at": "Γ", "distance_to_the_next_valence_band_eV": 0.0}, "structure": {"cell": {"a": 9.847}, "sites": [["Rb", "8c", 0.25, 0.25, 0.25], ["Ti", "4a", 0, 0, 0], ["Cl", "24e", 0.2384, 0, 0]], "relaxed_in": "r²SCAN+rVV10", "starting_structure": "a measured one from the Crystallography Open Database"}, "ground_state": {"method": "r²SCAN+rVV10", "program": "dft", "energy_above_hull_meV_per_atom": 0, "magnetic_order": "none"}, "notes_on_the_results": {"notes": ["Three bands meet at the valence top."], "on_the_method": {"known_error": "We have no test on bands as narrow as its electrons', whose masses depend strongly on the functional, and whose real carriers often hop as small polarons, while in our tests the holes' masses of nine semiconductors were 13% off HSE06's."}}, "run_times": {"this_property": ["r²SCAN+rVV10 single point with band energies, 2 runs (9 atoms, 4×4×4 k-mesh): 6 s (bands at 1 k-point) and 10 s (bands at 16 k-points) on 4 vCPUs (AMD EPYC).", "r²SCAN+rVV10 single point with band energies, 4 runs (9 atoms, 4×4×4 k-mesh): from 4 s (bands at 80 k-points) to 17 s (bands at 320 k-points) on 16 vCPUs (AMD EPYC), summing to 44 s.", "BoltzTraP2, band interpolation and Boltzmann transport (9 atoms, 9 bands, 215 irreducible k-points): 10 s on 4 vCPUs (Intel Xeon).", "Together these used 13 vCPU-minutes."]}}